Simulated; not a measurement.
{"formula": "K2SiF6", "space_group": "Fm-3m", "property": "surface energy and band edges", "of": {"face": "(3 3 1)", "termination": "2 F, with KF at 0.74 Å beneath it as cut"}, "method": {"name": "r²SCAN on a slab, with HSE06 for the band edges that are marked so", "program": "dft", "known_error": "In our tests on ten faces, ionisation energies were on average 0.4 eV off in HSE06 and 0.8 in r²SCAN, and up to 1.1 and 1.7 too low (MgO), and seven faces' affinities 0.3 and 0.4 eV off on average, and up to 0.9 and 1.2; the surface energy is untested."}, "notes": ["The band edges are the crystal's own, and leave out the face's states in the gap.", "The cut isn't flat, but goes round some atoms.", "The cut breaks 25.5 K–F (2.86 Å) bonds per nm², for the two new faces together.", "The slab is bare and stoichiometric. A learned potential (PET-OMat) chose its cut and starting positions, from which r²SCAN relaxed it, with its middle held. A reconstruction may have been missed.", "The remaining notes are on the crystal's structure and ground state.", "The gap of a halide in r²SCAN is typically 25 to 35% too narrow, by our tests."], "caution": "Some of these results are doubtful; see the notes after them.", "structure": {"cell": {"a": 8.041}, "sites": [["K", "8c", 0.25, 0.25, 0.25], ["Si", "4a", 0, 0, 0], ["F", "24e", 0.2109, 0, 0]], "relaxed_in": "r²SCAN", "starting_structure": "a measured one from the Crystallography Open Database", "slab": {"atoms": 81, "thickness_A": 16.6, "surface_cell": {"a": 5.69, "b": 12.71, "gamma": 77.1}}}, "values": {"surface_energy_J_per_m2": 0.21, "ionisation_energy_eV": 8.94, "electron_affinity_eV": 0.35, "ionisation_energy_hse06_eV": 10.1, "electron_affinity_hse06_eV": 0.18, "filled_surface_states_above_valence_top_eV": 0.42, "tensile_surface_stress_averaged_over_directions_N_per_m": 0.1, "outer_atoms_move_out_from_slab_middle_A": {"F": -0.1}}, "ground_state": {"method": "r²SCAN", "program": "dft", "energy_above_hull_meV_per_atom": 0, "magnetic_order": "none"}, "notes_on_the_results": {"notes": ["The gap is wider than any in our tests, so the band edges may be off by more than in those."]}, "run_times": {"this_property": ["The learned potential PET-OMat, first guess at the structure, which DFT may not use (9 atoms): 10 s on 4 vCPUs (Intel Xeon).", "The learned potential PET-OMat, screening and relaxations of candidate slabs, 3 runs (at most 128 atoms): from 48 s (1 face) to 6.2 min (9 faces) on 16 vCPUs (AMD EPYC), summing to 8.8 min.", "r²SCAN relaxation in a fixed cell (27 atoms, 9 k-points, cell with vacuum, 5 steps): 24 s on 4 vCPUs (Intel Xeon).", "r²SCAN relaxation in a fixed cell, 5 runs (cell with vacuum): from 7 s (45 atoms, 9 k-points, 3 steps) to 36 s (54 atoms, 6 k-points, 10 steps) on 16 vCPUs, summing to 97 s.", "r²SCAN single point, 9 runs: from 6 s (9 atoms, 96 k-points) to 40 s (36 atoms, 12 k-points, cell with vacuum) on 4 vCPUs (Intel Xeon), summing to 3.4 min.", "r²SCAN single point, 3 runs (cell with vacuum): from 19 s (54 atoms, 8 k-points) to 39 s (81 atoms, 8 k-points) on 16 vCPUs, summing to 85 s.", "r²SCAN single point with band energies, 3 runs (cell with vacuum): from 22 s (54 atoms, 12 k-points, bands at 22 k-points) to 2.3 min (81 atoms, 8 k-points, bands at 18 k-points) on 16 vCPUs, summing to 3.1 min.", "r²SCAN single point with band energies (9 atoms, 4×4×4 k-mesh, bands at 1 k-point): 5 s on 4 vCPUs (Intel Xeon).", "HSE06 single point (9 atoms, 4×4×4 k-mesh): 5 s on 16 vCPUs (AMD EPYC).", "HSE06 single point, 3 runs (cell with vacuum): from 19 s (36 atoms, 6 k-points) to 38 s (54 atoms, 3 k-points) on 16 vCPUs, summing to 88 s.", "Together these used 4.7 vCPU-hours.", "These runs were for 3 cuts of its faces together."]}}